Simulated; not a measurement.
{"formula": "Al2O3", "space_group": "C2/m", "property": "point defect", "of": {"defect": "Ga on Al's site", "site": ["Al", "4i", 0.0904, 0, 0.2957]}, "method": {"name": "r²SCAN supercell at one k-point, searched from several starting structures in PBEsol, corrected for its size, and set against HSE06's band edges, with the energies of the states that are stable or nearly so from a larger supercell of 190 atoms", "program": "VASP 6.6.1, with our DFT code for the band edges and the permittivity, and pydefect 0.10.1 for the correction", "known_error": "This sort of defect wasn't checked systematically, but donors' levels deeper than 0.1 eV were 0.4 eV from measured ones on average, and anion vacancies' 0.6 eV; formation energies were 0.5 eV off for Schottky and Frenkel pairs, nearly all in halides, and a like calculation of neutral oxygen vacancies was 0.8 eV off; those tests had no larger supercell."}, "notes": ["O₂ is taken as no richer than at 1000 K and 1 bar, and all else is at 0 K.", "An electron that might trap itself beside it wasn't sought. Only the nearest neighbours are listed, so longer bonds may be left out. An element's sites are numbered in the order in which the structure lists them. HSE06 often makes so wide a gap too narrow, by a few tenths of an eV or, in the widest, by over 2 eV, so levels may lie further from one edge or both than is given, and one just inside the true gap may be missed. The edges' error also passes into the formation energies of charged states, and of those with a shallow or localised carrier.", "The remaining notes are on the crystal's structure and ground state.", "A real form can lie above another if it is made at high pressure or temperature. DFT can also misrank two forms, as r²SCAN puts rutile above anatase, and hcp Co above bcc.", "The gap in r²SCAN is typically 20 to 30% too narrow, by our tests."], "caution": "Some of these results are doubtful; see the notes after them.", "values": {"host_band_gap_eV": 6.56, "stable_charges": [0], "transition_levels": [], "formation_energy_with_fermi_level_at_valence_band_top_eV": {"0": 0.11, "-1": 6.9, "-2": 13.8}, "formation_energy_with_fermi_level_in_mid_gap_eV": 0.11, "growth_for_these_energies": {"favours_the_defect": "most", "chemical_potentials_from_elements_at_0_K_eV": {"Ga": -3.57, "Al": -6.57}, "in_equilibrium_with": ["solid Ga₂O₃ from the Materials Project"]}}, "structure": {"cell": {"a": 11.809, "b": 2.91, "c": 5.62, "beta": 104.05}, "sites": [["Al", "4i", 0.0904, 0, 0.2957], ["Al", "4i", 0.342, 0, 0.1828], ["O", "4i", 0.1606, 0, 0.6089], ["O", "4i", 0.1735, 0, 0.067], ["O", "4i", 0.4952, 0, 0.7573]], "relaxed_in": "r²SCAN", "starting_structure": "a measured one from the Crystallography Open Database"}, "ground_state": {"method": "r²SCAN", "program": "our DFT code", "energy_above_hull_meV_per_atom": 21, "magnetic_order": "none"}, "notes_on_the_results": {"notes": ["Charges from +2 to −2 were calculated, in a supercell of 100 atoms whose images lie 10.2 Å apart. There, at one mean-value k-point, away from Γ, VASP relaxed 62 defect structures with PBEsol, and then, with r²SCAN, the best at each charge that the defect held. A relaxation stops, often at its first step in the second functional, once it is predicted to gain under 4 meV more in the first or 8 meV in the second, and that gain is counted. One that runs out of steps may have up to 50 meV left. The size correction (after Kumagai and Oba) uses a static permittivity of 8.0 to 8.5 by axis. Each of two sites of Al had its own search through the charges. The numbers here are for the site Al1, on which the defect costs least in r²SCAN, to within 0.1 eV, in mid-gap.", "Aligned by the mean electrostatic potential, HSE06's valence-band top lies 0.91 eV below r²SCAN's, and its conduction-band bottom 0.09 eV above r²SCAN's, whose gap is 5.56 eV with the supercell's settings. Unless it is said below, a deep level stays put while those edges move, so its depth changes by that edge's shift.", "With r²SCAN, VASP also relaxed the states that are stable or nearly so in a larger supercell, of 190 atoms whose images lie 12.9 Å apart, and corrected them likewise. That changed their energies by 0.00 eV at +1 with the hole trapped, −0.01 eV at 0 and 0.00 eV at −1. The results include those changes, while the structures, the relaxation that follows a capture and any other state's energy are the first cell's. Counting from the valence-band top, the first cell alone gave (+1/0) at 0.64 eV. Not all of that is settled.", "No negative state was found to be stable in the gap (though the crossing (0/−1) lies only 0.23 eV inside the conduction band).", "At a charge of 0, it has 4 O at 1.81 to 1.86 Å, where Al had 4 O at 1.75 to 1.80 Å. At a charge of +1 the defect has the localised hole. 77% of its orbital is on one O. The O's 3 bonds to Al, of 1.76 to 1.87 Å, lengthen by between 0.10 and 0.13 Å.", "The following capture's numbers are only for information, and aren't settled, since the energy of one of its two charges isn't. At a charge of +1 the defect can capture an electron from the conduction-band bottom, which frees 5.93 eV. The atoms then move, by 1.4 amu^½ Å in mass-weighted distance, and give 1.29 eV to phonons, so the emission peaks at 4.64 eV. Of that relaxation, 0.41 eV is the correction for the cell's size, mostly for the ions' polarisation beyond it. The motion and its forces are only those within the cell. By the forces that set off that motion, the phonons' mean energy is 77 meV, and so the Huang–Rhys factor is 17. That makes the band 0.74 eV wide at half its height in the cold, and 0.78 eV at 300 K. The two states' parabolas cross 4.2 eV up, which is the classical barrier to capture without light. Any error in HSE06's gap passes into these energies.", "The levels on the other site are only for information, and are from r²SCAN's energies in the first supercell, counted from HSE06's valence-band top. On Al2 it costs 0.12 eV more in mid-gap, and has (+1/0) at 0.67 eV.", "A hole traps itself beside it by 0.63 eV, and in the perfect crystal by 0.68 eV, so the defect hardly binds it, and the energy and levels at a charge of +1 aren't counted.", "These numbers aren't settled, and are only for information. With the Fermi level at the valence-band top, the formation energy came out at 2.10 eV at a charge of +2 and −0.52 eV at +1. A localised carrier's energy is from an orbital of the distorted cell without it, and moves with its band edge from r²SCAN to HSE06. Counted from the valence-band top, the runs put the level (+1/0) at 0.63 eV.", "The remaining notes are on the crystal's structure and ground state.", "The crystal lies 21 meV per atom above another structure of this formula, a measured one (COD 2300448) in space group R-3c."]}, "run_times": {"this_property": ["Our DFT code, r²SCAN single point (10 atoms, 96 k-points): 4 s on 4 vCPUs (AMD EPYC 9R45).", "Our DFT code, HSE06 single point with band energies (10 atoms, 80 k-points, bands at 3 k-points): 26 s on 16 vCPUs (AMD EPYC).", "Our DFT code, r²SCAN single point with band energies (10 atoms, 200 k-points, bands at 4 k-points): 7 s on 4 vCPUs (AMD EPYC).", "Our DFT code, r²SCAN DFPT Γ-point phonons, permittivity and Born charges with their ground state (10 atoms, 96 k-points, further k-points of its own for the field's response): 26 s on 4 vCPUs (Intel Xeon 6975P-C).", "pydefect, finite-size charge corrections, 71 runs: 2 to 4 s each on 4 vCPUs, summing to 2.6 min.", "Its runs, timed or not, include those on the perfect crystal, and any on an element, but not those behind its hull of competing phases."]}}